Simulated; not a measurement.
{"formula": "BaBeCl4", "space_group": "P2_1/m", "property": "effective masses", "method": {"name": "r²SCAN+rVV10 without spin–orbit coupling or phonons, as the bare bands' conductivity masses, averaged over each edge's carriers at 300 K", "program": "The DFT code and BoltzTraP2 26.3.1", "known_error": "We have no test on bands as narrow as its holes', whose masses depend strongly on the functional, and whose real carriers often hop as small polarons, while in our tests the electrons' masses of 12 semiconductors were 8% off HSE06's."}, "notes": ["A carrier's mass is the harmonic mean over directions.", "The distance to the next band is the least at one k-point, among the states within 0.1 eV of the edge.", "Coordinates of k are in the reciprocal axes of the conventional cell.", "The remaining notes are on the crystal's structure and ground state.", "The gap of a halide in r²SCAN+rVV10 is typically 25 to 35% too narrow, by our tests."], "caution": "Some of these results are doubtful; see the notes after them.", "structure": {"cell": {"a": 5.92, "b": 9.275, "c": 6.078, "beta": 98.77}, "sites": [["Ba", "2e", 0.1189, 0.25, 0.1632], ["Be", "2e", 0.6061, 0.25, 0.6718], ["Cl", "2e", 0.2658, 0.25, 0.6822], ["Cl", "2e", 0.6504, 0.25, 0.3498], ["Cl", "4f", 0.2472, 0.5743, 0.165]], "relaxed_in": "r²SCAN+rVV10", "starting_structure": "a calculated one from the Alexandria database"}, "values": {"electron_mass_mₑ": 2.0, "electron_masses_by_direction_mₑ": {"at 19° from [10−1]": 1.1, "along b": 3.1, "at 21° from [101]": 4.4}, "electron_density_of_states_mass_mₑ": 5.3, "effective_density_of_conduction_states_at_300_K_per_cm3": 3.1e+20, "conduction_bottom_at": "near k = (0.32, 0.11, −0.08)", "distance_to_the_next_conduction_band_eV": 0.0, "hole_mass_mₑ": 3.7, "hole_masses_by_direction_mₑ": {"at 5° from [10−1]": 2.7, "at 4° from [101]": 3.4, "along b": 7.2}, "hole_density_of_states_mass_mₑ": 5.7, "effective_density_of_valence_states_at_300_K_per_cm3": 3.4e+20, "valence_top_at": "zone-boundary point k = (0.5, 0, −0.5)", "distance_to_the_next_valence_band_eV": 0.0}, "ground_state": {"method": "r²SCAN+rVV10", "program": "dft", "energy_above_hull_meV_per_atom": 21, "magnetic_order": "none"}, "notes_on_the_results": {"notes": ["HSE06 puts the conduction bottom at Γ, so the electrons' masses may differ from these.", "The remaining notes are on the crystal's structure and ground state.", "The crystal lies 21 meV per atom above another structure of this formula, one built by analogy with a form of SrBeF₄, in space group P2_1/c."]}, "run_times": {"this_property": ["r²SCAN+rVV10 single point with band energies, 6 runs (12 atoms, 36 k-points): from 9 s (bands at 58 k-points) to 15 s (bands at 320 k-points) on 16 vCPUs, summing to 68 s.", "r²SCAN+rVV10 single point with band energies (12 atoms, 36 k-points, bands at 2 k-points): 10 s on 4 vCPUs (AMD EPYC).", "BoltzTraP2, band interpolation and Boltzmann transport (12 atoms, 10 bands, 740 irreducible k-points): 30 s on 4 vCPUs (Intel Xeon).", "Together these used 21 vCPU-minutes."]}}